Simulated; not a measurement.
{"property": "migration barrier, by several methods", "host": "SrTiO3", "host_structure": "tetragonal", "defect": "interstitial Ru", "charge": 1, "unpaired_electrons": 1, "definition": "The highest point of the lowest path that was found on which the guest can travel without end in at least one direction, counted from the defect's lowest form (a form is a relaxed local minimum), at a fixed charge and spin. As for diffusion in equilibrium, the path needn't pass through that form, though a guest that starts there has to get out of it first. The guest may take a host atom's site while that atom stays beside it (within 3.3 Å for the lowest form, unless the path has a lower one, and about 4.7 Å on the way, or 0.3 Å more in the larger cell). It leaves out the energy to form the defect, and any trapping at others. That path is r²SCAN's, for travel in all three dimensions, to within about 0.05 eV. A rough first look in r²SCAN tried the charges +4, +3, +2 and +1. This one was taken as the lowest of those over part of the gap. It needn't be the stable one at a given Fermi level.", "in_every_method": "The structures are r²SCAN's, in fixed supercells on the host's r²SCAN lattice, and the other methods' values are at those. A method shares the doubts of those that it builds on. There is no zero-point, thermal or spin–orbit term, and the two functionals have no added dispersion term. The number of unpaired electrons is held. A charged cell has a uniform background, and no correction, which would nearly cancel in a barrier.", "check_against_measurements": "The only measured barriers of interstitials in oxides were of H, Li and He in TiO₂, SnO₂ and In₂O₃. The methods agreed far better with each other than with those. The search can miss a lower form or path, which no later method would mend, and a measured barrier can include trapping or be along a harder direction.", "methods": [{"method": "r²SCAN", "program": "dft", "how": "Plane-wave PAW DFT, on the host's r²SCAN lattice, with the supercell fixed and all atoms free. Forms were relaxed from many starts and joined by climbing-image elastic bands, in r²SCAN at 420 eV, in 80 sites with one mean-value k-point. The search then went on from its low forms and hops in 270 sites with one mean-value k-point. In all it took 111 relaxations and 87 bands in r²SCAN. r²SCAN's barrier is from single points on the deciding structures, at 520 eV with 2×2×2 k-points. Those runs were made earlier, and aren't among the times below.", "known_error": "It missed 5 measured barriers in oxides by 0.42 eV on average (at worst 1.16 too low).", "doubts": ["Some of these results are doubtful; see the notes after them."], "barrier_eV": 1.85, "notes_on_the_results": {"doubts": ["The search reached its limit of time before it had tried every likely hop, so a lower path is likelier than usual.", "The lowest form's or the saddle's largest moves, in the smaller cell and then in HSE06, add up to over 0.8 Å, so HSE06's value is less sure. That was in the earlier runs, in which HSE06 also relaxed the structures."]}}, {"method": "HSE06", "program": "dft", "how": "r²SCAN's value, plus the change from r²SCAN to HSE06 in self-consistent single points, in 80 sites at 520 eV with one mean-value k-point.", "known_error": "It missed 5 measured barriers in oxides by 0.44 eV on average (at worst 1.17 too low).", "barrier_eV": 2.13}, {"method": "RPA+ on r²SCAN's orbitals", "program": "dft", "how": "r²SCAN's value, plus the change from r²SCAN to exact exchange with random-phase correlation and a local short-range correction, evaluated once on r²SCAN's orbitals. That is for the whole cell of 80 sites at 500 eV, without the cores' correlation, at the one k-point (½, ½, ½).", "known_error": "It missed 5 measured barriers in oxides by 0.47 eV on average (at worst 1.16 too low). Another k-point moved its change by up to 0.24 eV in a test with a small gap, and by 0.03 or less in four others.", "doubts": ["Some of these results are doubtful; see the notes after them."], "barrier_eV": 1.83, "each_run_with_its_scf": ["24.7 minutes on 32 vCPUs, with 26 GiB", "29.3 minutes on 32 vCPUs, with 26 GiB"], "notes_on_the_results": {"doubts": ["r²SCAN's gap at that k-point is only 0.22 eV in one structure, and the RPA is unsure at small gaps.", "r²SCAN's own value at that k-point differs by 0.49 eV from that with the cell's usual sampling, so the defect's levels disperse or its state differs.", "The program warned of lost_moment, as given below."]}}, {"method": "RPA+ on HSE06's orbitals", "program": "dft", "how": "HSE06's value, plus the change from HSE06 to exact exchange with random-phase correlation and a local short-range correction, evaluated once on HSE06's orbitals. That is for the whole cell of 80 sites at 500 eV, without the cores' correlation, at the one k-point (½, ½, 0).", "known_error": "It missed 5 measured barriers in oxides by 0.47 eV on average (at worst 1.16 too low). Other k-points moved its change by up to 0.05 eV in five hops in Si and Ge.", "doubts": ["Some of these results are doubtful; see the notes after them."], "barrier_eV": 1.93, "each_run_with_its_scf": ["36.5 minutes on 32 vCPUs, with 36 GiB", "32.2 minutes on 32 vCPUs, with 36 GiB"], "notes_on_the_results": {"doubts": ["HSE06's gap at that k-point is only 0.26 eV in one structure, and the RPA is unsure at small gaps.", "The program warned of gap_may_close and lost_moment, as given below."]}}, {"method": "CCSD(T) embedded in RPA+", "program": "dft", "how": "The value in RPA+ on HSE06's orbitals, plus the change when coupled cluster with singles, doubles and perturbative triples replaces it for a region around the defect, in the same cell and at the same k-point. It keeps about 8 to 11 virtual natural orbitals for each occupied one, with an MP2 correction for more. The rest of the crystal stays in RPA+.", "known_error": "It missed 5 measured barriers in oxides by 0.46 eV on average (at worst 1.13 too low). A larger region or more virtual orbitals moved it by up to 0.03 eV in five simple closed-shell hops.", "why_null": "It wasn't run, since a region of whole shells, with all the nearest neighbours of the atoms that change, would have over about 33 occupied orbitals, the limit that was set for these machines' memory.", "barrier_eV": null}], "warnings_in_those_runs": {"lost_moment": "An atom or the cell lost its initial magnetic moment.", "gap_may_close": "In an SCF for embedding: The band gap may be spurious or overestimated because this calculation uses exact exchange with too few k-points."}, "structures": {"about": "r²SCAN's places in the smaller cell, in Å, of the atoms near the change, at the minimum and then at the saddle, where like atoms are paired by nearness. The saddle needn't lie beside the minimum, so the arrows needn't show a single hop, and an atom's periodic image may be nearer to the guest than the place that is shown.", "unit_cell_ang": [[5.518, 0.0, 0.0], [0.0, 5.518, 0.0], [0.0, 0.0, 7.827]], "supercell_ang": [[-11.036, 0.0, 0.0], [0.0, 11.036, 0.0], [5.518, -5.518, -7.827]], "atoms": ["Ru 0.00 0.00 0.00 → 0.84 -0.85 -1.05", "Sr -0.10 0.09 -2.58 → -0.64 0.63 -2.22", "O 1.41 -1.42 0.05 → 1.47 -1.48 0.64", "O -1.41 1.41 -0.16 → -1.61 1.60 -0.10", "O 2.60 0.02 -2.00 → 2.65 -0.30 -1.92", "O -0.03 -2.61 -2.00 → 0.29 -2.65 -1.92", "O 1.40 1.55 -0.02 → 1.14 1.07 -0.20", "O -1.55 -1.40 -0.03 → -1.08 -1.15 -0.20", "O -1.50 1.50 -3.96 → -1.58 1.57 -4.02", "O -2.88 0.01 -2.02 → -2.99 0.12 -1.99", "O -0.01 2.87 -2.02 → -0.12 2.98 -1.99", "O -1.48 -1.34 -4.02 → -1.44 -1.27 -3.81", "O 1.33 1.47 -4.03 → 1.27 1.43 -3.81", "O 1.30 -1.31 -4.08 → 1.29 -1.30 -4.09", "Ti 2.69 0.10 0.06 → 2.82 0.09 0.15", "Ti -0.11 -2.70 0.07 → -0.10 -2.83 0.15", "Sr -0.12 0.11 2.60 → -0.08 0.07 1.99", "Ti -0.08 2.88 0.08 → -0.14 2.89 0.01", "Ti -2.90 0.07 0.08 → -2.90 0.13 0.01", "Ti -2.91 0.09 -3.89 → -2.97 0.09 -3.98", "Ti -0.10 2.90 -3.89 → -0.10 2.97 -3.98", "Sr 2.65 -2.66 -1.93 → 2.83 -2.84 -2.04", "Ti 2.69 0.10 -3.89 → 2.61 0.08 -3.88", "Ti -0.11 -2.70 -3.89 → -0.09 -2.62 -3.88", "Sr -2.84 2.83 -1.92 → -2.94 2.93 -1.97"]}, "run_times": ["r²SCAN single point, in the DFT code, 2 runs (81 atoms): 20 s each on 16 vCPUs (AMD EPYC).", "HSE06 single point, in the DFT code, 2 runs (81 atoms): 116 to 134 s each on 16 vCPUs (AMD EPYC).", "RPA+ single point on r²SCAN's orbitals, in the DFT code, 4 runs (81 atoms): 1,392 to 1,759 s each on 32 vCPUs (AMD EPYC, Intel Xeon).", "RPA+ single point on HSE06's orbitals, in the DFT code, 2 runs (81 atoms): 1,934 to 2,189 s each on 32 vCPUs (AMD EPYC)."]}